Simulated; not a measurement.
{"formula": "C8H19ClGaN", "space_group": "P-1", "property": "band gap", "method": {"name": "HSE06, without phonons or spin–orbit coupling, but for the values that name the coupling", "program": "dft", "known_error": "In our tests on crystals of molecules or rare-gas atoms, HSE06's gap was 2 to 4.6 eV narrower than our G₀W₀'s and 3.8 narrower than one measured band gap, though 0.3 above one edge of absorption."}, "values": {"band_gap_eV": 5.97, "gap_type": "direct", "valence_top_at": "Γ", "conduction_bottom_at": "Γ", "least_direct_gap_eV": 5.97, "band_gap_with_spin_orbit_eV": 5.97}, "structure": {"cell": {"a": 7.412, "b": 8.759, "c": 8.881, "alpha": 85.07, "beta": 74.39, "gamma": 69.51}, "sites": [["N", "2i", 0.1579, 0.395, 0.3878], ["H", "2i", 0.0276, 0.6508, 0.7298], ["H", "2i", 0.0233, 0.8279, -0.0056], ["H", "2i", 0.1099, 0.0109, 0.6779], ["H", "2i", 0.1544, 0.6275, 0.0433], ["H", "2i", 0.1834, 0.7954, 0.1188], ["H", "2i", 0.1766, 0.4252, 0.8631], ["H", "2i", 0.1803, 0.0782, 0.3623], ["H", "2i", 0.1857, 0.0822, 0.1631], ["H", "2i", 0.1912, 0.3698, 0.146], ["H", "2i", 0.2564, -0.0141, 0.8119], ["H", "2i", 0.3063, 0.2227, 0.9078], ["H", "2i", 0.3389, 0.0468, 0.6181], ["H", "2i", 0.3756, 0.298, 0.7191], ["H", "2i", 0.3912, 0.0936, 0.2188], ["H", "2i", 0.3467, 0.6466, 0.751], ["H", "2i", 0.3792, 0.4162, 0.4813], ["H", "2i", 0.428, 0.2189, 0.4161], ["H", "2i", 0.4494, 0.5096, 0.202], ["H", "2i", 0.4851, 0.6937, 0.8618], ["Ga", "2i", 0.0114, 0.6375, 0.4015], ["C", "2i", 0.0754, 0.7517, 0.0896], ["C", "2i", 0.1012, 0.2387, 0.7698], ["C", "2i", 0.1323, 0.3171, 0.2563], ["C", "2i", 0.2067, 0.0611, 0.7153], ["C", "2i", 0.2289, 0.1327, 0.2504], ["C", "2i", 0.2474, 0.301, 0.8161], ["C", "2i", 0.3713, 0.3481, 0.3874], ["C", "2i", 0.4965, 0.6185, 0.7655], ["Cl", "2i", 0.22, 0.7462, 0.4509]], "relaxed_in": "r²SCAN+rVV10", "starting_structure": "a measured one from the Crystallography Open Database"}, "ground_state": {"method": "r²SCAN+rVV10", "program": "dft", "energy_above_hull_meV_per_atom": 75, "band_gap_eV": 5.07, "magnetic_order": "none"}, "notes_on_the_results": {"notes": ["Spin–orbit coupling doesn't change the gap in r²SCAN on this structure, and so is taken not to change HSE06's.", "The remaining notes are on the crystal's structure and ground state.", "Its volume ends 6% smaller than in the measured structure from which it began. The calculation leaves out thermal and zero-point expansion."]}, "run_times": {"this_property": ["HSE06 single point with band energies (60 atoms, 12 k-points, bands at 8 k-points): 43 s on 16 vCPUs (Intel Xeon).", "r²SCAN single point, 2 runs (60 atoms): 19 s (3×3×3 k-mesh) and 26 s (80 k-points) on 16 vCPUs (Intel Xeon).", "r²SCAN single point with band energies, 2 runs (60 atoms, 3×3×3 k-mesh): 19 s (bands at 30 k-points) and 54 s (bands at 106 k-points) on 16 vCPUs (Intel Xeon).", "r²SCAN+SOC single point with band energies (60 atoms, 3×3×3 k-mesh, with a search for the band edges over many further k-points): 39 s on 16 vCPUs (Intel Xeon).", "Together these used 53 vCPU-minutes.", "Of these, the runs added for a study of the band edges with spin–orbit coupling (methods run: r²SCAN, r²SCAN+SOC) used 42 vCPU-minutes.", "A calculation may also rest on runs that weren't added for it."]}}